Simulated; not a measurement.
{"subject": "Diffusion of one Cl adatom on Ru(10-10)", "series": ["Adatoms on Ru(10-10), in which the adatom changes", "Cl adatoms on metals' hcp (10-10) faces, in which the substrate's metal changes"], "substrate": "The cell has Ru₆₄ and one adatom, in 10.76 × 8.49 Å at 90°, and is 23.3 Å high. It was cut from the hcp crystal (a = 2.691 Å in PBEsol, and r²SCAN+rVV10's c/a of 1.577), with close-packed rows along x, and its lowest 24 atoms are held. The clean slab was relaxed in each semilocal method, also from one random shake, which found nothing lower by over 0.02 eV. No other reconstruction was tried, whatever the real face does.", "method": {"PBEsol": "Plane-wave PAW in the DFT code, with a cutoff of 420 eV (the middle of a smooth one), 3 × 4 k-points shifted off Γ, Gaussian smearing of 0.15 eV extrapolated to zero, and a dipole correction. Sites and saddles were run without spin, unless a test of each found a lower magnetic state. Each site and saddle is converged to 0.03 eV/Å on DFT's own forces, and each saddle's DFT curvature along its path is negative or nearly zero, unless a doubt says otherwise. Forces had an SCF tolerance of 1e-6 eV an atom, which is looser than the default. Each energy had the default, and the program's search for lower electronic states. In a magnetic slab that search keeps the order of the slab's moments.", "r²SCAN+rVV10": "Converged in the same way at its own lattice constant (+0.2%), with a cutoff of 450 eV. Its points began at PBEsol's, and it had no search of its own for other sites or paths.", "RPBE": "Converged in the same way at its own lattice constant (+1.6%), with a cutoff of 420 eV. Its points began at PBEsol's, and it had no search of its own for other sites or paths.", "search": "The learned potential PET-MAD-S v1.6.0 and then PET-OMAD-S v1.0.0, corrected to this case's 20 PBEsol points, proposed the structures. From 10 unlike places it found 3 sites and traced 5 paths between sites. Exchange with the surface's atoms isn't covered. Every energy here is DFT's, but which sites a saddle joins, and the stability of each point in other directions, rest on that corrected potential.", "left_out": "The energies have no zero-point or thermal part, and no spin–orbit coupling. The cell is neutral, and the surface has no defects but those named."}, "known_errors": ["Against 87 measured barriers on flat faces, mostly of metals, r²SCAN+rVV10's median error is 26% (0.08 eV), more often too high than too low, which misses our mark of 20%. Between cases that share an adatom or a substrate and differ by over 0.1 eV, it has the right order in 169 of 186 pairs, with a mean error of 47% of the mean difference. The measurements have errors too, and those of different laboratories sometimes differ severalfold. On the 67 that all three have, the median errors are 25% in r²SCAN+rVV10, 26% in PBEsol and 19% in RPBE.", "Against 26 measured adsorption energies of metal atoms, nearly all on metals, r²SCAN+rVV10's median error is 26% (0.53 eV; always guessing the measured median gives 15%), and it binds too strongly in 21. That misses our mark of 10%.", "A harder search from other starts, begun on another potential, was made for 24 random cases of this sort. It changed none of 31 barriers by over 0.03 eV, and 2 more had a value in only one of the searches. Rearranged structures are only met by chance, and it met one over 0.1 eV below the usual search's lowest in 1 of those cases. In one its lowest site was 1.6 eV (20%) higher.", "In 15 random cases on flat metals, two more layers with a finer k-mesh and more vacuum changed barriers by a mean of 0.01 eV (2% of their mean size) and at most 0.03 eV, and adsorption energies by a mean of 0.04 eV (1% or less of their mean size) and at most 0.14 eV. In 1 case the larger cell gave no barrier. In one more the two cells' lowest sites were unlike structures, 2.8 eV apart.", "In 11 random cases on flat metals, a wider cell changed barriers by a mean of 0.01 eV (3% of their mean size) and at most 0.07 eV, and adsorption energies by a mean of 0.04 eV (1% of their mean size) and at most 0.11 eV. In one more the two cells' lowest sites were unlike structures, 1.1 eV apart."], "meanings": "An adsorption energy is from the clean slab and the free atom, and is negative where the atom binds. A barrier for hopping is the highest saddle on the lowest route that was found from the adatom's lowest site to a copy of it, less that site's energy. A structure counts as rearranged, and not as a site, if an atom of the slab has left its place, or if the adatom lies over 2 Å below where it would touch the slab from above (by covalent radii).", "doubts": ["Some of these results are doubtful; see the notes after them."], "energies_eV": {"barrier for hopping, in the easiest direction": {"PBEsol": 0.411, "r²SCAN+rVV10": 0.394, "RPBE": 0.501}, "adsorption energy": {"PBEsol": -4.232, "r²SCAN+rVV10": -4.117, "RPBE": -3.511}}, "agreement_between_methods": ["The barrier for hopping spans 0.107 eV among these 3 methods, or 25% of their mean size.", "The adsorption energy spans 0.721 eV among these 3 methods, or 18% of their mean size.", "They agree on the sign of each energy that more than one of them gives."], "rates_per_second": {"about": "At 25, 100, 250 and 400 °C, for crossing one copy of that saddle from the site that its barrier counts from, by transition-state theory with no tunnelling or recrossing. Every method takes PBEsol's prefactors, which treat the adatom alone, on a held slab, as a quantum harmonic oscillator. The prefactors haven't been checked against measurements, and an error of 0.1 eV in a barrier changes a rate 49-fold at 25 °C and 5.6-fold at 400 °C.", "hopping, in the easiest direction": {"prefactor": "2.8e12, 2.7e12, 2.7e12, 2.7e12 (from vibrations of 2.0, 4.9 and 8.2 THz at the site, and 4.0 and 7.4 THz across the saddle)", "PBEsol": "3.1e5, 7.7e6, 3.0e8, 2.3e9", "r²SCAN+rVV10": "6.0e5, 1.3e7, 4.3e8, 3.0e9", "RPBE": "9.4e3, 4.7e5, 4.0e7, 4.8e8", "fastest_over_slowest": "64, 28, 11, 6.3"}}, "routes_in_PBEsol": {"barrier for hopping, in the easiest direction": "Routes of this height span the whole plane. On the corrected potential one of them has 3 moves, of 1.0, 2.1 and 1.2 Å, and advances by (0.0, 4.2) Å."}, "sites_and_saddles_in_PBEsol": {"lowest site": {"place": "a short bridge, on a row", "nearest_neighbours_A": "2 Ru at 2.36", "height_over_the_clean_slab's_outermost_atom_A": 2.02, "most_displaced_atom_of_the_slab": "Ru, by 0.07 Å", "adatom's_Bader_charge_e": -0.43, "adatom's_Hirshfeld_moment_muB": 0.0, "change_in_the_work_function_eV": 0.14, "atoms_around_the_adatom_A": "Cl 0.00 0.00 0.00; Ru -1.33 0.02 -1.96; Ru 1.33 0.02 -1.95; Ru 0.00 -2.13 -2.69; Ru 0.00 2.16 -2.69; Ru 0.00 0.02 -4.20"}, "saddle of the hop": {"energy_over_the_lowest_site_eV": 0.411, "place": "0.6 Å from a long bridge, in the trough", "nearest_neighbours_A": "1 Ru at 2.37, 1 Ru at 2.40", "height_over_the_clean_slab's_outermost_atom_A": 1.55, "most_displaced_atom_of_the_slab": "Ru, by 0.07 Å", "adatom's_Bader_charge_e": -0.43, "adatom's_Hirshfeld_moment_muB": 0.0, "change_in_the_work_function_eV": -0.07, "adatom's_rough_share_of_the_motion_along_the_path": 0.97, "atoms_around_the_adatom_A": "Cl 0.00 0.00 0.00; Ru 0.47 1.77 -1.50; Ru -0.90 -0.39 -2.19; Ru 1.86 -0.40 -2.23; Ru 0.49 -2.53 -1.52; Ru -2.26 1.77 -1.54; Ru -2.25 -2.54 -1.55; Ru 3.19 1.74 -1.55"}, "other site 1": {"energy_over_the_lowest_site_eV": 0.109, "place": "1.1 Å from a short bridge, on a row", "nearest_neighbours_A": "2 Ru at 2.40, 1 Ru at 2.55", "height_over_the_clean_slab's_outermost_atom_A": 1.69, "most_displaced_atom_of_the_slab": "Ru, by 0.07 Å", "adatom's_Bader_charge_e": -0.43, "adatom's_Hirshfeld_moment_muB": 0.0, "change_in_the_work_function_eV": -0.03, "atoms_around_the_adatom_A": "Cl 0.00 0.00 0.00; Ru -1.36 1.10 -1.64; Ru 1.36 1.10 -1.64; Ru 0.00 -1.07 -2.31; Ru -2.70 -1.07 -2.35; Ru 2.71 -1.07 -2.35; Ru -1.37 -3.20 -1.70; Ru 1.37 -3.20 -1.70; Ru 0.00 3.19 -2.36; Ru 0.00 1.06 -3.88"}}, "clean_surface": {"work_function_eV": {"PBEsol": 4.86, "r²SCAN+rVV10": 4.87, "RPBE": 4.57}, "top_layer's_d_band_centre_from_the_Fermi_level_eV": {"PBEsol": {"Ru": -1.56}}, "largest_Hirshfeld_moment_of_an_atom_muB": {"PBEsol": 0.0, "r²SCAN+rVV10": 0.99, "RPBE": 0.15}}, "free_atom": {"moment_muB": {"PBEsol": 1.0, "r²SCAN+rVV10": 1.0, "RPBE": 1.0}}, "notes_on_the_results": {"doubts": ["For the clean slab, the program warned in RPBE that it couldn't confirm the electronic state as the lowest.", "The clean slab is magnetic in r²SCAN+rVV10 (up to 0.99 μB on an atom) and RPBE (up to 0.15 μB on an atom), but not in PBEsol. That magnetism may be an error of the functional, which its values then carry."]}, "run_times": ["r²SCAN+rVV10 relaxation of a bulk metal in the DFT code (2 atoms): 12 s on 8 vCPUs (AMD EPYC).", "r²SCAN+rVV10 relaxation of a clean slab (64 atoms): 2,455 s on 16 vCPUs (AMD EPYC).", "PBEsol relaxation of a bulk metal in the DFT code (2 atoms): 8 s on 8 vCPUs (AMD EPYC).", "PBEsol relaxation of a clean slab, 2 runs (64 atoms): 76 to 280 s each on 16 vCPUs (AMD EPYC).", "search for sites and paths on the learned potential PET-MAD-S v1.6.0 (65 atoms): 133 s on 8 vCPUs (AMD EPYC).", "PBEsol single points that steer the search in the DFT code, 3 runs (65 atoms): 125 to 177 s each on 16 vCPUs (AMD EPYC, Intel Xeon).", "search for sites and paths on the learned potential PET-OMAD-S v1.0.0, corrected to the DFT points so far, 4 runs (65 atoms): 84 to 284 s each on 8 vCPUs (AMD EPYC, Intel Xeon).", "PBEsol points that settle a minimum, and its search for lower states, in the DFT code, 2 runs (65 atoms): 363 to 914 s each on 16 vCPUs (AMD EPYC, Intel Xeon).", "PBEsol points that settle a saddle, and its search for lower states, in the DFT code (65 atoms): 424 s on 16 vCPUs (AMD EPYC).", "PBEsol single point of a clean slab, with the search for lower states, in the DFT code (64 atoms): 304 s on 16 vCPUs (AMD EPYC).", "PBEsol states of a free atom in the DFT code (1 atoms): 29 s on 8 vCPUs (AMD EPYC).", "PBEsol single points for the adatom's vibrations in the DFT code, 2 runs (65 atoms): 263 to 319 s each on 16 vCPUs (AMD EPYC 9755).", "r²SCAN+rVV10 single point of a clean slab, with the search for lower states, in the DFT code (64 atoms): 448 s on 16 vCPUs (AMD EPYC).", "r²SCAN+rVV10 states of a free atom in the DFT code (1 atoms): 175 s on 8 vCPUs (AMD EPYC).", "r²SCAN+rVV10 points that settle a minimum, and its search for lower states, in the DFT code, 2 runs (65 atoms): 500 to 1,865 s each on 16 vCPUs (AMD EPYC, Intel Xeon).", "r²SCAN+rVV10 points that settle a saddle, and its search for lower states, in the DFT code (65 atoms): 1,348 s on 16 vCPUs (Intel Xeon).", "RPBE relaxation of a bulk metal in the DFT code (2 atoms): 8 s on 8 vCPUs (AMD EPYC).", "RPBE relaxation of a clean slab, 2 runs (64 atoms): 275 to 700 s each on 16 vCPUs (AMD EPYC).", "RPBE single point of a clean slab, with the search for lower states, in the DFT code (64 atoms): 971 s on 16 vCPUs (AMD EPYC).", "RPBE states of a free atom in the DFT code (1 atoms): 31 s on 8 vCPUs (AMD EPYC).", "RPBE points that settle a minimum, and its search for lower states, in the DFT code, 2 runs (65 atoms): 1,191 to 2,713 s each on 16 vCPUs (AMD EPYC, Intel Xeon).", "RPBE points that settle a saddle, and its search for lower states, in the DFT code (65 atoms): 3,097 s on 16 vCPUs (Intel Xeon)."]}